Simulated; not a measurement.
{"formula": "Rb2BaMgBr6", "space_group": "P2_1/c", "property": "orbital make-up of the electronic states", "method": {"name": "r²SCAN+rVV10, with Löwdin's projections of the states", "program": "our DFT code", "known_error": "In our tests on 61 crystals, our DFT code and VASP agreed within 0.05 eV on a centre and 1 point on a share nine times in ten, but another choice of orbitals often changes a share by 10 to 60% of itself, and typically moves a centre by 0.1 eV, or by 0.3 for an early metal's d and 0.7 for a metal's p."}, "notes": ["Our DFT code projects the states on free atoms' orbitals, made orthogonal by Löwdin's method, and our own script averages over energy, so counts and shares are approximate.", "A shell's centre is the mean energy of the middle 80% of its filled states, over all its element's atoms, and its marks are the means around their 10% and 90% points. Its count includes its share of the bonds, so a formally empty shell has one too.", "Energies are from the valence-band top, and states are counted down to −17 eV. A shell may have gaps between its marks, so its centre is a mean and needn't be a level. Weight in a distant band can pull a mark far out, and the centre too.", "The shares of the highest filled and the lowest empty state are means over any states that are degenerate with them. Those within 0.3 eV can differ, since a flatter band nearby can outweigh that state.", "The empty d shell of Ba is projected on for the shares, and not for the counts.", "The d shell of Ba is wide enough to take in part of the neighbours' states, so its weight in the filled states can be too high.", "These states are calculated without spin–orbit coupling, which would split Ba 5p, Br 4p and Rb 4p.", "The remaining notes are on the crystal's structure and ground state.", "The gap of a halide in r²SCAN+rVV10 is typically 25 to 35% too narrow, by our tests."], "caution": "Some of these results are doubtful; see the notes after them.", "values": {"filled_shells": {"Rb 4p": {"electrons_per_atom": 6.0, "centre_eV": -8.87, "lower_mark_eV": -8.9, "upper_mark_eV": -8.8}, "Ba 5p": {"electrons_per_atom": 6.0, "centre_eV": -10.94, "lower_mark_eV": -11.7, "upper_mark_eV": -10.9}, "Br 4p": {"electrons_per_atom": 5.8, "centre_eV": -0.84, "lower_mark_eV": -2.0, "upper_mark_eV": -0.1}}, "shares_within_0.3_eV_of_the_valence_band_top_percent": {"Br 4p": 97, "Ba 5d": 1, "the rest": 1}, "shares_within_0.3_eV_of_the_conduction_band_bottom_percent": {"Br 4p": 3, "Ba 5d": 2, "the rest": 95}, "shares_of_the_highest_filled_state_percent": {"Br 4p": 99, "the rest": 1}, "shares_of_the_lowest_empty_state_percent": {"Br 4p": 1, "the rest": 99}}, "structure": {"cell": {"a": 7.706, "b": 8.168, "c": 13.531, "beta": 124.03}, "sites": [["Rb", "4e", 0.2798, 0.0764, 0.7535], ["Ba", "2a", 0, 0, 0], ["Mg", "2d", 0.5, 0, 0.5], ["Br", "4e", 0.1758, 0.0225, 0.2731], ["Br", "4e", 0.2607, 0.6752, 0.0478], ["Br", "4e", 0.3821, 0.2181, 0.0513]], "relaxed_in": "r²SCAN+rVV10", "starting_structure": "a calculated one from the Alexandria database"}, "ground_state": {"method": "r²SCAN+rVV10", "program": "our DFT code", "energy_above_hull_meV_per_atom": 50, "magnetic_order": "none"}, "notes_on_the_results": {"notes": ["The highest energy at which Rb 4p holds most of the states is −8.77 eV, and the next band begins 5.80 eV above that. The highest energy at which Ba 5p holds most of the states is −10.87 eV, and the next band begins 1.95 eV above that.", "The rest of the states lies in shells that aren't named, such as most elements' outer s, or in no orbital, as between the atoms. At the conduction-band bottom it is so large that the named shells are a poor description. Most metals' empty p shells aren't projected on, so their neighbours' counts and shares take in part of that weight."]}, "run_times": {"this_property": ["Our DFT code, r²SCAN+rVV10 single point with density of states, 2 runs (20 atoms, 36 k-points, 280-point k-mesh for the density of states): 83 s to 2.2 min each on 16 vCPUs (Intel Xeon).", "Of these, the runs added for the analysis of the shells (methods run: r²SCAN+rVV10) used 22 vCPU-minutes.", "Of these, the runs added for the analysis of the band edges (methods run: r²SCAN+rVV10) used 35 vCPU-minutes.", "A calculation may also rest on runs that weren't added for it."]}}